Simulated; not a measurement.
{"fragment": "CH3I", "formula": "CH3I", "face": "Ni₂Al₃(10-11)", "about": "Part of a network of reactions for the thermal atomic layer deposition of Ni2Al3 on itself. The slab was cut from the crystal at rev-vdW-DF2's lattice (a = 4.023, c = 4.895 Å), and is 8.5 Å thick, with its lowest 56% of atoms held and Al outermost. In rev-vdW-DF2 it had the lowest surface energy of 27 endings of 9 low-index faces that aren't polar, each in its smallest cell, at chemical potentials midway between those of the film's equilibria with its two neighbouring solids. In rev-vdW-DF2's tests of this slab with Cl, CO and an adatom, a finer k-mesh than the energies' moved an energy of adsorption by up to 0.01 eV (0.9%), a wider cell (where the site was the same) by 0.01 eV (0.9%), and more held layers by 0.04 eV (2.9%), where the percentages are of those energies' mean size.", "method": "Plane-wave PAW DFT. rev-vdW-DF2 made the structures and vibrations, from starts that learned potentials proposed, and r²SCAN+rVV10, optB88-vdW and RPBE are single points on those structures. optB88-vdW is close kin to rev-vdW-DF2, so their agreement shows little, and RPBE has no dispersion, so it binds large fragments too weakly. A star marks what is adsorbed. Each fragment is alone in its cell on a clean face, where a film that grows is crowded and rough. Energies are electronic, with no zero-point energy unless they say so. The slab is Al60Ni30, with its lowest 50 atoms held, in a cell of 1.21 nm² by 27.5 Å, with a dipole correction. Its k-mesh is 2×2 shifted for structures and 3×3 for energies, which are extrapolated from a Gaussian smearing of 0.2 eV. Each energy had a search for lower electronic states. rev-vdW-DF2's also tested for a magnet, and the other methods have spin only where it found one. Free molecules and solids were relaxed in rev-vdW-DF2 too, in cells and meshes of their own, and each method has one cutoff for them and the slab. Atoms count as bonded within 1.22 times the sum of their covalent radii plus 0.1 Å, and hollows of different stacking aren't told apart. Wavenumbers are with the slab held still, so by the reduced mass the stretch of a bond to one of its atoms is too low, by up to about half where that atom is much the lighter.", "search": "The learned potential PET-MAD relaxed 40 starts, which were made by docking it at random sites. It then tried 16 changes to the lowest. Another learned potential relaxed 96 more starts. DFT relaxed 5 of the proposed structures.", "known_errors": ["Against 9 binding energies of H, O and small molecules on Ru, Rh and Ir, derived from measurements, the mean absolute error was 0.33 eV (29% of the mean size) in rev-vdW-DF2, 0.49 (43%) in r²SCAN+rVV10, 0.33 (29%) in optB88-vdW and 0.29 (25%) in RPBE. In rev-vdW-DF2, all of them were too strong. RPBE's error is mostly that of NH₃ and two alkanes, which it binds too weakly or not at all. In rev-vdW-DF2, 7 differences between them of over 0.2 eV (0.61 on average) were 25% off, and 100% had the right sign. So rev-vdW-DF2 missed our pass mark (0.2 eV and 25%, with differences under 50% off and 85% right in sign). Trends between faces are barely tested. No measured case had a halogen, a precursor or a large ligand, or was on Mo or a compound.", "A random 75 early fragments were searched again, about three times as hard and from another seed. In rev-vdW-DF2 that found a state over 0.1 eV lower (3% of a mean formation energy) in 6 of them, by at most 0.8 eV. The larger ones among them had had about 50 to 65 starts on PET-MAD, where later ones have 112."], "adsorption_energy_eV": {"reaction": "CH3I(g) → CH3I*", "rev-vdW-DF2": -0.67, "r²SCAN+rVV10": -0.65, "optB88-vdW": -0.71, "RPBE": -0.2, "range": "0.51 eV, 91% of their mean size (0.06 eV without RPBE)", "signs": "agree"}, "formation_energy_eV": {"reaction": "CH4(g) + HI(g) → CH3I* + H2(g)", "rev-vdW-DF2": -0.01, "r²SCAN+rVV10": 0.08, "optB88-vdW": -0.08, "RPBE": 0.53, "range": "0.61 eV, 349% of their mean size (0.16 eV without RPBE)", "signs": "differ"}, "desorption": {"about": "Whole, by detailed balance with an ideal gas, assuming that every collision sticks with no barrier, on 15 sites a nm². It may react sooner. The adsorbate's atoms vibrate harmonically on a rigid slab, with imaginary modes and those under 50 cm⁻¹ raised to that, which understates the entropy of what is loosely bound.", "°C": [200, 300, 400], "rev-vdW-DF2_zero_point_change_on_adsorbing_eV": -0.01, "free_energy_of_adsorption_at_10_Pa_eV": {"rev-vdW-DF2": [0.39, 0.6, 0.81], "r²SCAN+rVV10": [0.41, 0.62, 0.83], "optB88-vdW": [0.35, 0.56, 0.77], "RPBE": [0.86, 1.07, 1.27]}, "log10_rate_constant_per_s": {"rev-vdW-DF2": [8.0, 9.1, 9.8], "r²SCAN+rVV10": [8.2, 9.2, 9.9], "optB88-vdW": [7.6, 8.7, 9.5], "RPBE": [13.0, 13.2, 13.3], "range": [5.4, 4.5, 3.8], "range_without_RPBE": [0.6, 0.5, 0.4]}}, "in_rev-vdW-DF2": {"bonded": "I to 1 Al", "bonds_to_the_slab_Å": {"I5–Al(s)": [2.83]}, "own_bonds_Å": {"C1–H2": 1.09, "C1–H3": 1.09, "C1–H4": 1.09, "C1–I5": 2.25}, "bader_charge_e": -0.25, "bader_charges_e": {"C1": -0.17, "H2": 0.04, "H3": 0.04, "H4": 0.04, "I5": -0.2}, "work_function_eV": {"clean": 3.87, "with_it": 3.59}, "largest_move_of_a_slab_atom_Å": 0.2, "wavenumbers_cm-1": "27 34 51 60 72 98 354 772 783 1139 1393 1396 2977 3103 3110", "poses_and_their_eV_above_it_on_the_structures_mesh": [["I to 1 Al", 0.0], ["I to 1 Al", 0.07]], "structure_Å": "C1 0.00 0.00 3.78; H2 -0.78 0.67 3.40; H3 0.19 0.12 4.85; H4 -0.17 -1.04 3.49; I5 1.90 0.61 2.74; Al(s) 1.16 0.02 0.07"}, "run_times": ["a search for a fragment's poses with the learned potential PET-MAD (95 atoms): 207 s on 16 vCPUs (AMD EPYC).", "relaxations with a learned potential, and not DFT (95 atoms): 9 s on one shared H100.", "rev-vdW-DF2 relaxation of a slab, 6 runs (90 to 95 atoms): 31 to 425 s each on 16 vCPUs (AMD EPYC).", "rev-vdW-DF2 single point on a slab, with a search for lower electronic states, 3 runs (90 to 95 atoms): 22 to 587 s each on 16 vCPUs (AMD EPYC, Intel Xeon).", "r²SCAN+rVV10 single point on a slab, with a search for lower electronic states, 2 runs (90 to 95 atoms): 182 to 209 s each on 16 vCPUs (AMD EPYC, Intel Xeon).", "optB88-vdW single point on a slab, with a search for lower electronic states, 2 runs (90 to 95 atoms): 45 to 123 s each on 16 vCPUs (AMD EPYC, Intel Xeon).", "RPBE single point on a slab, with a search for lower electronic states, 2 runs (90 to 95 atoms): 97 to 205 s each on 16 vCPUs (Intel Xeon).", "rev-vdW-DF2 force constants of an adsorbate by finite differences in the DFT code (95 atoms): 524 s on 16 vCPUs (AMD EPYC)."]}